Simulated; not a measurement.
{"formula": "Ca3Ga2Ge2", "space_group": "C2/m", "property": "orbital make-up of the electronic states", "method": {"name": "r²SCAN, with Löwdin's projections of the states", "program": "our DFT code", "known_error": "In our tests on 61 crystals, our DFT code and VASP agreed within 0.05 eV on a centre and 1 point on a share nine times in ten, but another choice of orbitals often changes a share by 10 to 60% of itself, and typically moves a centre by 0.1 eV, or by 0.3 for an early metal's d and 0.7 for a metal's p."}, "notes": ["Our DFT code projects the states on free atoms' orbitals, made orthogonal by Löwdin's method, and our own script averages over energy, so counts and shares are approximate.", "A shell's centre is the mean energy of the middle 80% of its filled states, over all its element's atoms, and its marks are the means around their 10% and 90% points. Its count includes its share of the bonds, so a formally empty shell has one too.", "Energies are from the Fermi level, and states are counted down to −17 eV. A shell may have gaps between its marks, so its centre is a mean and needn't be a level. Weight in a distant band can pull a mark far out, and the centre too.", "Densities of states are of both spins, and are converged to about 5%, except beside narrow peaks and in dips. Those at the Fermi level are averaged over about 0.1 eV, so beside a steep edge they take in its tail.", "The rest of the states lies in shells that aren't named, such as most elements' outer s, or in no orbital, as between the atoms. Most metals' empty p shells aren't projected on, so their neighbours' counts and shares take in part of that weight.", "The empty d shell of Ca is projected on for the shares, and not for the counts.", "The d shell of Ca is wide enough to take in part of the neighbours' states, so its weight at the Fermi level can be too high."], "caution": "The crystal's structure or ground state is in some doubt; see the notes after the results.", "values": {"filled_shells": {"Ga 4s": {"electrons_per_atom": 1.1, "centre_eV": -6.99, "lower_mark_eV": -9.6, "upper_mark_eV": -3.4}, "Ga 4p": {"electrons_per_atom": 2.7, "centre_eV": -2.76, "lower_mark_eV": -7.7, "upper_mark_eV": -0.6}, "Ge 4s": {"electrons_per_atom": 1.5, "centre_eV": -8.27, "lower_mark_eV": -10.0, "upper_mark_eV": -4.1}, "Ge 4p": {"electrons_per_atom": 3.5, "centre_eV": -2.16, "lower_mark_eV": -5.2, "upper_mark_eV": -0.7}}, "states_at_the_fermi_level_per_eV_per_atom": 0.29, "mean_states_per_eV_per_atom_in_ranges_from_the_fermi_level": {"−1.5 to 0 eV": 0.46, "−0.3 to 0 eV": 0.28, "0 to 0.3 eV": 0.34, "0 to 1.5 eV": 0.41}, "shares_at_the_fermi_level_percent": {"Ca 3d": 36, "Ga 4p": 30, "Ge 4p": 25, "Ge 4s": 2, "Ga 4s": 2, "the rest": 5}, "states_at_the_fermi_level_per_eV_per_atom_of_its_element": {"Ca 3d": 0.25, "Ga 4s": 0.015, "Ga 4p": 0.3, "Ge 4s": 0.019, "Ge 4p": 0.26}}, "structure": {"cell": {"a": 10.997, "b": 4.342, "c": 7.799, "beta": 115.15}, "sites": [["Ca", "2a", 0, 0, 0], ["Ca", "4i", 0.1792, 0, 0.6315], ["Ga", "4i", 0.3089, 0, 0.0651], ["Ge", "4i", 0.4714, 0, 0.6515]], "relaxed_in": "r²SCAN", "starting_structure": "a calculated one from the Alexandria database"}, "ground_state": {"method": "r²SCAN", "program": "our DFT code", "energy_above_hull_meV_per_atom": 57, "magnetic_order": "none"}, "notes_on_the_results": {"notes": ["Within 1.5 eV of the Fermi level the density of states, per eV and atom and averaged over about 0.1 eV, is highest (0.65) at −1.35 eV. Within 1.5 eV of the Fermi level it is lowest (0.27) at −0.20 eV.", "The remaining notes are on the crystal's structure and ground state.", "The crystal lies 57 meV per atom above another structure of this formula, one built by analogy with a form of Ca₃Al₂Ge₂, in space group Immm."]}, "run_times": {"this_property": ["Our DFT code, r²SCAN single point with density of states, 2 runs (7 atoms, 10×10×10 k-mesh, 18×18×18 k-mesh for the density of states): 58 to 59 s each on 16 vCPUs (AMD EPYC).", "Of these, the runs added for the analysis of the shells (methods run: r²SCAN) used 15 vCPU-minutes.", "Of these, the runs added for the analysis of the Fermi level (methods run: r²SCAN) used 16 vCPU-minutes.", "A calculation may also rest on runs that weren't added for it."]}}